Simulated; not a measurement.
{"formula": "TlZnGaBr4", "space_group": "P2_1/m", "property": "Bader charges", "method": {"name": "r²SCAN+rVV10, with Bader's analysis of the density", "program": "our DFT code", "known_error": "In our tests on over 100 crystals, our DFT code's and VASP's mean charges of an element differed by 0.01 e in the median, and by about 0.3 e at most, in perchlorates, where our DFT code's match a calculation with all the electrons."}, "notes": ["A Bader charge is not an oxidation state: in a salt it's usually smaller, and in an alloy it also counts how the atoms share the space.", "Our own script averages the atoms' charges, and gives any maximum of the density on a bond between two like atoms of a non-metal or metalloid to those atoms.", "The values leave out spin–orbit coupling.", "The remaining notes are on the crystal's structure and ground state.", "Without spin–orbit coupling, the gap in r²SCAN+rVV10 of a halide of Tl or Pb is typically about 10% too narrow.", "With spin–orbit coupling a gap in r²SCAN+rVV10 is usually too narrow, so it needn't be nearer the real one than the gap without."], "values": {"mean_charges_e": {"Tl": 0.72, "Zn": 1.0, "Ga": 0.69, "Br": -0.6}, "mean_basin_volumes_Å3": {"Tl": 31.8, "Zn": 13.0, "Ga": 24.4, "Br": 36.4}}, "structure": {"cell": {"a": 6.919, "b": 7.279, "c": 9.013, "beta": 108.9}, "sites": [["Tl", "2e", 0.2586, 0.25, 0.0678], ["Zn", "2e", 0.7893, 0.25, 0.6964], ["Ga", "2e", 0.2278, 0.25, 0.5471], ["Br", "2e", 0.585, 0.25, 0.4249], ["Br", "2e", 0.5811, 0.25, 0.8632], ["Br", "4f", -0.0168, 0.0089, 0.2449]], "relaxed_in": "r²SCAN+rVV10", "starting_structure": "a calculated one from the Alexandria database"}, "ground_state": {"method": "r²SCAN+rVV10", "program": "our DFT code", "energy_above_hull_meV_per_atom": 62, "magnetic_order": "none"}, "run_times": {"this_property": ["Our DFT code, r²SCAN+rVV10 single point with Bader charges (14 atoms, 100 k-points): 14 s on 16 vCPUs (Intel Xeon)."]}}